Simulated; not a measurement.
{"formula": "CsAgAlF6", "space_group": "Pnma", "property": "refractive index and optical absorption", "method": {"name": "r²SCAN by independent particles, moved to HSE06's gap, without excitons, local fields, phonons or spin–orbit coupling", "program": "dft", "known_error": "We have no test on magnets, and in our tests on 54 other crystals with direct gaps over 1.2 eV, it missed the refractive index measured below the gap by 3% on average."}, "notes": ["The onsets share the error of HSE06's gap. We have no test on such magnets, and in our tests on 44 magnetic insulators of 3d metals HSE06 missed the measured gap by 0.7 eV on average.", "Coordinates of k are in the reciprocal axes of the conventional cell.", "The remaining notes are on the crystal's structure and ground state.", "r²SCAN can choose the wrong magnetic order, or give one to a crystal that really has none."], "caution": "Some of these results are doubtful; see the notes after them.", "values": {"refractive_index_at_long_wavelengths": 1.6, "electronic_permittivity": 2.57, "refractive_index_at_589_nm": 1.68, "refractive_index_at_589_nm_by_polarisation": {"along a": 1.91, "along b": 1.54, "along c": 1.55}, "birefringence_at_long_wavelengths": 0.233, "birefringence_at_589_nm": 0.362, "abbe_number": null, "onset_of_direct_absorption_at_1_per_μm_eV": 2.81, "onset_above_band_gap_eV": 0.09, "onset_of_direct_absorption_at_10_per_μm_eV": 3.12, "direct_absorption_at_589_nm_per_μm": 0, "efficiency_of_an_ideal_solar_cell_0.5_μm_thick_by_direct_absorption_percent": 4.6}, "structure": {"cell": {"a": 7.346, "b": 7.231, "c": 10.349}, "sites": [["Cs", "4c", 0.0271, 0.25, 0.3701], ["Ag", "4c", 0.2062, 0.25, 0.7453], ["Al", "4a", 0, 0, 0], ["F", "4c", 0.0457, 0.25, 0.0034], ["F", "4c", 0.4526, 0.25, 0.8384], ["F", "8d", 0.1237, 0.516, 0.8501], ["F", "8d", 0.2083, 0.5376, 0.0872]], "relaxed_in": "r²SCAN", "starting_structure": "a measured one from the Crystallography Open Database"}, "ground_state": {"method": "r²SCAN", "program": "dft", "energy_above_hull_meV_per_atom": 0, "magnetic_order": "antiferromagnetic"}, "notes_on_the_results": {"notes": ["Every transition is moved up by 1.86 eV, which makes the least direct gap 2.72 eV, as in HSE06. That is also its band gap.", "The transition across r²SCAN's least direct gap, at the zone-boundary point k = (0.5, 0, 0), is forbidden or nearly so: its Kane energy 2|p|²/m is under 0.01 eV. No transition at that point up to 3.0 eV higher has a mean Kane energy of 1 eV.", "Some polarisation reaches 1 per μm at 2.78 eV, and each has done so by 3.07 eV. But they don't all reach it at once until 3.94 eV. By axis, it is first reached at 3.07 eV along a, 2.78 eV along b and 2.80 eV along c.", "Up to 10 eV, the mean ε₂, smoothed, has peaks of 3.6 at 3.2 eV, 1.5 at 4.8 eV and 0.64 at 5.8 eV.", "The mean index rises by 0.0962 from 656 to 486 nm, for an Abbe number of 7.0, which doesn't count, since the crystal absorbs at or near those wavelengths.", "Sunlight (AM1.5G) offers 3.8 mA/cm² above the band gap of 2.72 eV, of which a film 500 nm thick on a mirror, with no reflection at its front, absorbs 2.1. With only the radiative loss of a perfect absorber with that gap, a film's efficiency would be 4.6%. That is as uncertain as the absorption near the edge.", "The shift exceeds the gap that it corrects, so the strength of the absorption near the edge is uncertain. Where that absorption is strong, the index is uncertain too, even at long wavelengths. In a magnet one shift for all transitions is crude, and those within an ion's own shell, which colour many such crystals, are missing.", "The remaining notes are on the crystal's structure and ground state.", "Without a U, the gap in r²SCAN of a compound with moments on an open d shell can be several times too narrow."]}, "run_times": {"this_property": ["HSE06 single point with band energies (36 atoms, 18 k-points, bands at 6 k-points, spin-polarised): 1.7 min on 32 vCPUs (AMD EPYC).", "r²SCAN single point with independent-particle optics, 2 runs (36 atoms, 72 k-points, spin-polarised): 2.1 min (1 k-point for the optics, 47 empty bands) and 36 min (114 empty bands) on 16 vCPUs (AMD EPYC).", "Together these used 11 vCPU-hours."]}}